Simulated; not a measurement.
{"formula": "Ba2NiOsO6", "space_group": "Fm-3m", "property": "magnetic ground state among collinear orders", "method": {"name": "r²SCAN", "program": "dft", "known_error": "On oxides and halides that come out as metals without a U in our tests, it told rightly whether a magnet has a net moment or is an antiferromagnet in 25 of 44, and gave moments to 32 of 38 that have no magnetic order. Its competing phases and elements may have used any of our builds. Put on one zero, their energies agreed within 0.13 meV per atom in nine of ten, but about one magnetic run in fifty ended in another state."}, "notes": ["The moments are spins alone, and a site's is that within a sphere whose radius is about 0.4 of its atom's shortest bond. That holds only a third to three quarters of a 4d or 5d ion's spin.", "The values with spin–orbit coupling rest on a further run, with no atom moved and the spins started along c. All the others leave it out.", "The polarisation is averaged over about 0.1 eV.", "Without a U, r²SCAN can turn an insulating oxide or halide with moments into a metal.", "The magnetic orders were compared without spin–orbit coupling, which is strong on Os, and can change which is lowest.", "r²SCAN can give a metal moments that are too large, or that the real one lacks, and can choose the wrong order."], "caution": "Some of these results are doubtful; see the notes after them.", "structure": {"cell": {"a": 8.035}, "sites": [["Ba", "8c", 0.25, 0.25, 0.25], ["Ni", "4a", 0, 0, 0], ["Os", "4b", 0.5, 0.5, 0.5], ["O", "24e", 0.2592, 0, 0]], "relaxed_in": "r²SCAN", "starting_structure": "a calculated one from the Open Quantum Materials Database"}, "values": {"magnetic_order": "ferromagnetic", "kind_of_order_is_decided_in_this_method": true, "net_moment_μB_per_formula_unit": 4.0, "magnetisation_T": 0.36, "site_moments_μB": {"Ni": 1.71, "Os": 0.91, "O": 0.12}, "spin_polarisation_at_fermi_level_percent": 100, "whole_band_gap_of_the_insulating_spin_eV": 1.82, "with_spin_orbit": {"sizes_of_spin_moments_μB": {"Ni": 1.71, "Os": 0.86}, "net_spin_moment_μB_per_formula_unit": 3.91}, "without_it_on_the_same_k_points": {"sizes_of_spin_moments_μB": {"Ni": 1.71, "Os": 0.91}, "net_spin_moment_μB_per_formula_unit": 4.0}, "list_of_orders": [{"order": "parallel spins", "energy_meV_per_magnetic_atom": 0}, {"order": "spins opposed in 1/6 of the Ni–Os pairs at 4.02 Å", "energy_meV_per_magnetic_atom": 10.4}, {"order": "spins opposed in 1/4 of the Ni–Os pairs at 4.02 Å", "energy_meV_per_magnetic_atom": 11.4}, {"order": "spins opposed in 1/3 of the Ni–Os pairs at 4.02 Å", "energy_meV_per_magnetic_atom": 22}, {"order": "Ni opposed to Os (spins opposed in all of the Ni–Os pairs at 4.02 Å)", "energy_meV_per_magnetic_atom": 51}]}, "measured": ["Measured: ordered moment 2.13 μB (for Ni, 5 K, neutron powder diffraction in 45 kOe).", "Measured: ordered moment 0.3 μB (for Os, 5 K, neutron powder diffraction in zero field).", "Measured: ordered moment 0.97 μB (for Os, 5 K, neutron powder diffraction in 45 kOe).", "Measured on Ba2NiOsO6 (P-3m1): saturation moment per atom 0.071 μB (powder, 5 K, SQUID isothermal magnetization)."], "ground_state": {"method": "r²SCAN", "program": "dft", "energy_above_hull_meV_per_atom": 0}, "notes_on_the_results": {"notes": ["By their coarse meshes of k-points, the list's energies can be several meV off.", "The pairs that O bridges at over 140° are Ni–O–Os at 4.02 Å (180°).", "This is the lowest state found from 16 collinear starts. The list's distances and energies, per Ni or Os atom, are from rougher runs with fewer k-points, on the structure relaxed from parallel spins. With the two compared states relaxed and with the full k-points, the best other state (spins opposed in half of the pairs at 4.02 Å) lies 20 meV per Ni or Os atom higher. The list leaves out further states, from +22 up.", "The Os ions lie on a symmetry axis and, by a rough count from the net moment, may have their d level partly filled. Uniform strains that split it led to no clearly lower state, but no run started from a Jahn–Teller distortion that alternates from ion to ion. So r²SCAN could have missed a gap that needs such a distortion, or an order of the orbitals or charges.", "It is a half-metal, with its gap in the minority spin."]}}